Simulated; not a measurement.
{"formula": "Zr2Zn3", "space_group": "P4/mbm", "property": "electric field gradients and quadrupole couplings", "method": {"name": "r²SCAN", "program": "dft", "known_error": "In our tests on 74 crystals, 83 quadrupole couplings of various elements lay typically 10% from the measured ones, and within 25% four times in five, though small ones can be far off."}, "notes": ["The gradients are for atoms at rest. Vzz is the tensor's principal value of largest size. A coupling is the size of eQVzz/h, for the isotope's tabulated quadrupole moment Q (Stone, IAEA, INDC(NDS)-0833, 2021). A site's number counts its element's sites in the structure's order."], "caution": "Some of these results are doubtful; see the notes after them.", "values": {"sites": {"Zr": {"Vzz_1e21_V_per_m2": -9.68, "asymmetry": 0.31, "isotope": "91Zr", "quadrupole_coupling_size_MHz": 41.2, "highest_NQR_line_MHz": 12.1}, "Zn1": {"Vzz_1e21_V_per_m2": 0.91, "asymmetry": 0.0, "Vzz_axis": "along c", "isotope": "67Zn", "quadrupole_coupling_size_MHz": 2.68, "highest_NQR_line_MHz": 0.804}, "Zn2": {"Vzz_1e21_V_per_m2": -4.64, "asymmetry": 0.29, "Vzz_axis": "along c", "isotope": "67Zn", "quadrupole_coupling_size_MHz": 13.7, "highest_NQR_line_MHz": 4.04}}}, "structure": {"cell": {"a": 6.519, "c": 4.181}, "sites": [["Zr", "4g", 0.1708, 0.6708, 0], ["Zn", "2b", 0, 0, 0.5], ["Zn", "4h", 0.3665, 0.8665, 0.5]], "relaxed_in": "r²SCAN", "starting_structure": "a calculated one from the Alexandria database"}, "ground_state": {"method": "r²SCAN", "program": "dft", "energy_above_hull_meV_per_atom": 29, "magnetic_order": "none"}, "notes_on_the_results": {"notes": ["At Zr, a coarser mesh of k-points may change the gradient by up to a quarter, or by 0.04 × 10²¹ V/m² where it is small."]}, "run_times": {"this_property": ["r²SCAN single point with electric field gradients (10 atoms, 2,268 k-points): 13 s on 16 vCPUs (AMD EPYC).", "r²SCAN single point with electric field gradients (10 atoms, 1,000 k-points): 30 s on 4 vCPUs (AMD EPYC).", "Together these used 5.5 vCPU-minutes."]}}